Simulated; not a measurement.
{"formula": "Ba3Sr", "space_group": "Cmcm", "property": "plasma frequency and Fermi velocity", "method": {"name": "r²SCAN", "program": "The DFT code and BoltzTraP2 26.3.1", "known_error": "In our tests on 28 metals, its plasma frequencies missed the measured ones by 13% in the median and were mostly too high, most of all in the magnets Fe and FeSn, at 1.7 and 2.6 times the measured."}, "notes": ["BoltzTraP2 interpolated the bands from 1304 irreducible k-points. The sums over the Fermi surface are at 300 K, without spin–orbit coupling. The plasma frequency is Drude's, unscreened. All electrons are taken to have one mean free path λ, which isn't calculated. Correlations that make electrons heavier are left out.", "These are the figures of the magnetic order that is given, and can change much with that order."], "values": {"plasma_frequency_eV": 1.82, "rms_fermi_velocity_1e5_m_per_s": 2.97, "resistivity_times_mean_free_path_1e-16_ohm_m2": 48.5, "lowest_plasma_frequency_eV": 1.21, "highest_plasma_frequency_eV": 2.63, "resistivity_times_mean_free_path_along_best_axis_1e-16_ohm_m2": 25.3, "resistivity_times_mean_free_path_along_worst_axis_1e-16_ohm_m2": 93.4, "spin_polarisation_of_current_percent": 1}, "structure": {"cell": {"a": 9.647, "b": 14.556, "c": 7.203}, "sites": [["Ba", "4c", 0, 0.1228, 0.25], ["Ba", "8g", 0.2491, 0.372, 0.25], ["Sr", "4c", 0, 0.6219, 0.25]], "relaxed_in": "r²SCAN", "starting_structure": "a calculated one from the Alexandria database"}, "ground_state": {"method": "r²SCAN", "program": "dft", "energy_above_hull_meV_per_atom": null, "magnetic_order": "ferrimagnetic"}, "notes_on_the_results": {"notes": ["The plasma frequency is 2.63 eV along c, 1.23 along a and 1.21 along b, with a root mean square of 1.82.", "The resistivity times λ is 25.3 × 10⁻¹⁶ Ω m² along c, 85.1 along a and 93.4 along b, with a harmonic mean of 48.5.", "The mean plasma frequency is 1.29 eV for the majority spin and 1.28 eV for the minority spin, which add in squares. In these sums the two spins have 0.43 and 0.47 states per eV and atom, with root-mean-square velocities of 3.05 and 2.89 × 10⁵ m/s. With one relaxation time, the current's spin polarisation is 1%, in favour of the majority spin.", "The remaining notes are on the crystal's structure and ground state.", "The spin density's absolute value adds up to 2.51 μB per formula unit, and the moments within atomic spheres, without their signs, to 0.04. Before it's relaxed, this state lies 39 meV per atom below the one without spin. DFT often gives a metal weak moments that the real one lacks, so this one's may not be real.", "The energy above the hull has no value, since the competing phases weren't searched for spins that no one atom holds, which could lower them too."]}, "run_times": {"this_property": ["r²SCAN single point with band energies, 3 runs (8 atoms, 192 k-points, spin-polarised): from 5.2 min (bands at 80 k-points) to 5.8 min (bands at 36 k-points) on 4 vCPUs (Intel Xeon), summing to 16 min.", "r²SCAN single point with band energies, 6 runs (8 atoms, 192 k-points, spin-polarised): from 71 s (bands at 320 k-points) to 4.5 min (bands at 1,304 k-points) on 16 vCPUs (Intel Xeon), summing to 16 min.", "BoltzTraP2, band interpolation and Boltzmann transport, 5 runs (8 atoms): from 3 s (15 bands, 36 irreducible k-points) to 20 s (16 bands, 1,304 irreducible k-points) on 4 vCPUs, summing to 38 s.", "Together these used 5.4 vCPU-hours."]}}